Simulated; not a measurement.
{"formula": "C10H10Br2CdN2", "space_group": "Pnnm", "property": "effective masses", "method": {"name": "r²SCAN+rVV10 without spin–orbit coupling or phonons, as the bare bands' conductivity masses, averaged over each edge's carriers at 300 K", "program": "The DFT code and BoltzTraP2 26.3.1"}, "notes": ["A carrier's mass is the harmonic mean over directions.", "The distance to the next band is the least at one k-point, among the states within 0.1 eV of the edge.", "Spin–orbit coupling splits a degenerate valence top, and can make the holes' density-of-states mass lighter.", "Values are capped at 50 mₑ. A heavier mass is only rough, and the interpolation's noise can make it far too light.", "Coordinates of k are in the reciprocal axes of the conventional cell.", "The remaining notes are on the crystal's structure and ground state.", "The gap in r²SCAN+rVV10 is typically 20 to 30% too narrow, by our tests."], "caution": "Some of these results are doubtful; see the notes after them.", "values": {"electron_mass_mₑ": 4.4, "electron_masses_by_direction_mₑ": {"along c": 1.8, "along a": 13, "along b": 21}, "electron_density_of_states_mass_mₑ": 9.0, "effective_density_of_conduction_states_at_300_K_per_cm3": 6.7e+20, "conduction_bottom_at": "zone-boundary point k = (0.5, 0.5, 0.5)", "distance_to_the_next_conduction_band_eV": 0.0, "hole_mass_mₑ": 1.2, "hole_masses_by_direction_mₑ": {"along c": 0.42, "along a": 22, "along b": "over 50"}, "hole_density_of_states_mass_mₑ": 4.3, "effective_density_of_valence_states_at_300_K_per_cm3": 2.2e+20, "valence_top_at": "zone-boundary point k = (0.5, 0, 0)", "distance_to_the_next_valence_band_eV": 0.0}, "structure": {"cell": {"a": 8.423, "b": 18.339, "c": 3.899}, "sites": [["N", "4g", 0.1809, 0.0956, 0], ["H", "4g", -0.001, 0.1701, 0], ["H", "4g", 0.1808, 0.2789, 0], ["H", "4g", 0.3741, 0.0273, 0], ["H", "4g", 0.4272, 0.8717, 0], ["H", "4g", 0.4718, 0.2574, 0], ["Cd", "2a", 0, 0, 0], ["C", "4g", 0.1271, 0.1642, 0], ["C", "4g", 0.2278, 0.2239, 0], ["C", "4g", 0.3375, 0.0839, 0], ["C", "4g", 0.3905, 0.2117, 0], ["C", "4g", 0.4469, 0.1405, 0], ["Br", "4g", 0.3202, 0.4281, 0]], "relaxed_in": "r²SCAN+rVV10", "starting_structure": "a measured one from the Crystallography Open Database"}, "ground_state": {"method": "r²SCAN+rVV10", "program": "dft", "energy_above_hull_meV_per_atom": 186, "magnetic_order": "none"}, "notes_on_the_results": {"notes": ["Two bands meet at the conduction bottom.", "Holes, whose edge lies at the zone-boundary point k = (0.5, 0, 0): 0.42 mₑ along c, 22.3 along a and 260 along b, with a harmonic mean of 1.24. Their density-of-states mass, with all bands and valleys, is 4.30 mₑ. Two bands meet at the edge."], "on_the_method": {"known_error": "We have no test on bands as narrow as its electrons', whose masses depend strongly on the functional, and whose real carriers often hop as small polarons, while in our tests the holes' masses of nine semiconductors were 13% off HSE06's."}}, "run_times": {"this_property": ["r²SCAN+rVV10 single point with band energies, 7 runs (50 atoms, 16 k-points): from 7 s (bands at 2 k-points) to 53 s (bands at 320 k-points) on 16 vCPUs (AMD EPYC), summing to 3.9 min.", "BoltzTraP2, band interpolation and Boltzmann transport (50 atoms, 8 bands, 524 irreducible k-points): 10 s on 4 vCPUs (Intel Xeon).", "Together these used 62 vCPU-minutes."]}}